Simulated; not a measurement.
{"formula": "Zr5VRu4", "space_group": "P4/mmm", "property": "altermagnetism and spin splitting", "method": {"name": "r²SCAN", "program": "dft", "known_error": "Its classing of a given order agreed with a second analysis for all 137 antiferromagnets in our tests, so it is as sure as the calculated order and structure."}, "notes": ["In the calculated order, spins are opposed in all of the V–V pairs at 3.28 Å and in none at 4.64 Å. The real crystal's pattern can be another.", "The remaining notes are on the crystal's structure and ground state.", "r²SCAN can give a metal moments that are too large, or that the real one lacks, and can choose the wrong order."], "structure": {"cell": {"a": 3.278, "c": 16.468}, "sites": [["Zr", "1a", 0, 0, 0], ["Zr", "2g", 0, 0, 0.1971], ["Zr", "2g", 0, 0, 0.3938], ["V", "1d", 0.5, 0.5, 0.5], ["Ru", "2h", 0.5, 0.5, 0.0989], ["Ru", "2h", 0.5, 0.5, 0.2964]], "relaxed_in": "r²SCAN", "starting_structure": "a calculated one from the Alexandria database"}, "values": {"is_altermagnet": false, "largest_spin_moment_within_a_sphere_μB": 2.42}, "ground_state": {"method": "r²SCAN", "program": "dft", "energy_above_hull_meV_per_atom": 0, "magnetic_order": "antiferromagnetic"}, "notes_on_the_results": {"notes": ["It isn't an altermagnet, since a translation takes one spin's atoms to the other's, which makes the two spins' bands the same at every k-point. None of the orders that were searched is one."]}}